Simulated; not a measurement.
{"material": "amorphous Ta₈₁Pb₁₉ oxide", "family": "optical oxide films and glasses", "design": {"base": "Ta", "second": "Pb", "second_percent": 19, "third": null, "third_percent": 0, "fourth": null, "fourth_percent": 0}, "nominal_atomic_percent": {"O": 68.9, "Pb": 5.91, "Ta": 25.19}, "method": "One cell of this glass, which learned potentials quenched from the melt and DFT then relaxed. One cell's values scatter about the glass's. Springs kept the hot anions from pairing. So fast a quench leaves more disorder than a real glass has, and the composition may really crystallise or unmix. VASP then calculated the cells in r²SCAN+rVV10 at one k-point, without spin. A cell counts as relaxed if no force is over 0.15 eV/Å. A learned potential proposes how the ions follow a strain or a field, and directions in which it slides are pinned. That can leave one cell's modulus a fifth too high. The moduli are Voigt's averages, an upper bound. Neighbours are counted within 1.32 times the cation's usual distance to its three nearest anions, and their means are over the cations. The mean bond length averages each kind of bond's median. The formation energy is from the elements' crystals and molecules, whose runs had their own cutoff and k-meshes, with no correction. The electrons' responses are plain r²SCAN's. The spectrum is of independent electrons on a finer mesh, with the empty bands raised by HSE06's shift. Tauc's line is fitted where α is 30,000 to 200,000 per cm, and no gap is given where it ends well below the cells' lowest transitions. The index is at 633 nm, from ε∞ in a finite field, with that spectrum's dispersion.", "check_against_measurements": {"summary": "Against measurements on dense films and bulk glasses of oxides and oxynitrides, this method's mean error, and its root-mean-square error in a change, were: density 1% low and 5% (45 cases); Young's modulus 18% low and 21% (29 cases); index 1% high and 3% (34 cases); dielectric constant κ 3% low and 37% (76 cases); Tauc gap 13% low and 23% (31 cases, and 1 with no value). Over amorphous materials of all sorts, they were 1% high and 2% for 50 bond lengths, and 1% high and 13% for 53 coordination numbers. No formation energy or thermal conductivity was compared.", "properties": {"density": {"bar": "met", "least_change_taken_as_resolved": "12%"}, "Young's modulus": {"bar": "missed, with an error in a change of 21% (23% among films), against a bar of 11% and 64% for predicting no change", "least_change_taken_as_resolved": "26%"}, "refractive index": {"bar": "missed, with an error in a change of 4.1% among films, against a bar of 3.5% and 19% for predicting no change", "least_change_taken_as_resolved": "7%"}, "dielectric constant κ": {"bar": "missed, with an error in a change of 37% (45% among films), against a bar of 15% and 90% for predicting no change", "least_change_taken_as_resolved": "57%"}, "Tauc gap": {"bar": "missed, with an error in a change of 23%, against a bar of 9% and 39% for predicting no change", "least_change_taken_as_resolved": "26%"}, "mean bond length": {"bar": "missed, with an error in a change of 2.7% among films, against a bar of 2% and 22% for predicting no change", "least_change_taken_as_resolved": "4%"}, "mean coordination number": {"bar": "missed, with an error in a change of 13% (15% among films), against a bar of 10% and 69% for predicting no change", "least_change_taken_as_resolved": "17%"}}}, "atoms_in_the_cell": {"O": 71, "Pb": 6, "Ta": 26}, "density_g_per_cm3": 7.865, "youngs_modulus_gpa": 70.257, "mean_coordination": 5.719, "mean_bond_length_angstrom": 2.1, "formation_energy_ev_per_atom": -2.828, "static_dielectric_constant": 23.347, "refractive_index": 2.154, "tauc_gap_ev": 4.281, "bulk_modulus_gpa": 60.762, "shear_modulus_gpa": 26.871, "electronic_dielectric_constant": 4.427, "hse06_gap_between_levels_at_gamma_ev": 4.068, "failures": [], "structure_from_the_learned_potential": {"cubic_cell_side_angstrom": 11.52, "positions_angstrom": {"O": [[4.267, 3.801, 3.777], [4.784, 1.508, 4.558], [4.238, 2.655, 1.043], [2.148, 1.217, 10.473], [3.517, 3.174, 9.219], [1.893, 7.544, 6.795], [9.156, 10.355, 8.558], [5.339, 5.397, 1.542], [11.408, 8.218, 1.669], [9.566, 0.085, 10.923], [1.945, 2.685, 4.626], [9.133, 8.399, 0.41], [9.907, 6.146, 10.285], [10.162, 7.502, 7.816], [8.928, 4.593, 3.253], [4.675, 9.48, 11.134], [7.973, 4.871, 6.1], [9.13, 3.153, 10.632], [11.342, 5.625, 0.984], [1.718, 3.335, 0.723], [1.748, 9.912, 0.516], [0.012, 5.627, 6.346], [3.999, 11.398, 8.784], [6.956, 6.255, 9.787], [7.888, 4.982, 0.484], [2.49, 8.765, 9.22], [6.742, 11.234, 7.901], [3.084, 10.074, 3.008], [9.02, 9.481, 3.183], [0.513, 5.419, 3.791], [3.107, 1.266, 2.816], [5.298, 3.684, 6.404], [7.661, 10.367, 0.639], [4.669, 7.64, 3.438], [10.968, 1.148, 4.581], [1.223, 8.099, 4.08], [6.706, 3.215, 2.49], [1.985, 0.112, 4.941], [0.114, 3.04, 2.846], [0.987, 0.957, 1.638], [7.66, 1.894, 6.615], [7.085, 3.864, 8.903], [3.536, 5.965, 8.5], [7.166, 9.239, 9.884], [6.101, 0.123, 10.689], [1.172, 0.075, 8.208], [9.493, 4.573, 8.341], [3.866, 0.062, 0.721], [2.643, 4.361, 6.534], [3.364, 1.655, 6.815], [3.065, 6.0, 4.65], [4.865, 10.348, 5.206], [9.144, 0.696, 2.689], [6.097, 9.567, 2.393], [0.185, 10.613, 3.186], [9.852, 1.316, 7.917], [10.698, 8.982, 10.24], [6.203, 5.527, 3.897], [2.735, 5.29, 2.097], [7.137, 8.308, 5.205], [5.085, 8.66, 8.681], [1.201, 2.747, 8.229], [7.965, 7.003, 2.661], [0.896, 5.373, 9.087], [6.611, 7.743, 0.591], [5.909, 0.668, 2.165], [4.163, 7.099, 10.8], [4.532, 7.77, 6.321], [9.141, 11.001, 5.623], [2.661, 7.868, 1.531], [1.142, 7.411, 10.919]], "Pb": [[0.048, 9.449, 8.112], [8.752, 6.798, 4.985], [10.911, 1.847, 9.813], [3.821, 4.763, 11.455], [8.184, 1.481, 0.738], [10.403, 3.688, 4.78]], "Ta": [[3.424, 7.689, 7.941], [5.098, 2.323, 2.708], [8.572, 0.229, 7.261], [3.609, 11.401, 4.199], [2.522, 1.19, 8.548], [2.552, 1.488, 0.747], [2.738, 8.507, 11.229], [1.417, 9.133, 2.35], [7.05, 3.613, 7.045], [10.817, 5.844, 8.109], [7.784, 8.751, 1.878], [0.959, 4.591, 2.011], [3.627, 3.019, 5.572], [8.982, 9.908, 10.481], [1.004, 1.366, 3.57], [5.98, 7.681, 10.407], [5.378, 8.565, 4.896], [4.45, 5.754, 3.186], [9.918, 11.067, 3.809], [8.408, 4.78, 10.113], [1.399, 6.552, 5.104], [5.602, 10.557, 9.186], [7.417, 5.095, 2.338], [2.321, 4.282, 8.374], [5.56, 10.773, 0.864], [10.896, 7.352, 0.011]]}}, "structure_relaxed_by_dft": {"cubic_cell_side_angstrom": 11.436, "positions_angstrom": {"O": [[4.242, 3.791, 3.721], [4.816, 1.53, 4.523], [4.157, 2.603, 1.002], [2.151, 1.163, 10.356], [3.389, 3.17, 9.113], [1.832, 7.51, 6.738], [9.107, 10.285, 8.484], [5.264, 5.361, 1.452], [11.359, 8.087, 1.639], [9.572, 0.058, 10.867], [1.996, 2.709, 4.582], [9.089, 8.28, 0.388], [9.81, 6.052, 10.066], [9.929, 7.37, 7.543], [8.875, 4.484, 3.187], [4.64, 9.43, 11.02], [7.901, 5.059, 5.987], [9.102, 3.137, 10.603], [11.129, 5.499, 0.908], [1.617, 3.238, 0.702], [1.702, 9.846, 0.537], [0.033, 5.479, 6.362], [3.98, 11.357, 8.686], [6.926, 6.264, 9.642], [7.772, 4.994, 0.466], [2.446, 8.734, 9.128], [6.724, 11.314, 7.899], [3.08, 9.961, 3.098], [9.002, 9.384, 3.203], [0.451, 5.347, 3.753], [3.109, 1.222, 2.832], [5.386, 3.685, 6.401], [7.64, 10.275, 0.654], [4.674, 7.596, 3.353], [10.918, 1.11, 4.64], [1.148, 8.006, 4.068], [6.661, 3.175, 2.397], [1.953, 0.087, 4.984], [0.044, 2.977, 2.852], [0.985, 0.902, 1.696], [7.784, 2.057, 6.533], [6.939, 3.799, 8.947], [3.459, 5.928, 8.404], [7.127, 9.218, 9.805], [6.058, 0.156, 10.669], [1.174, 11.434, 8.104], [9.216, 4.445, 8.125], [3.839, 11.433, 0.77], [2.661, 4.379, 6.417], [3.396, 1.625, 6.714], [3.03, 5.998, 4.564], [4.91, 10.325, 5.23], [9.068, 0.713, 2.727], [6.116, 9.501, 2.501], [0.182, 10.466, 3.194], [9.813, 1.336, 7.985], [10.639, 8.832, 10.101], [6.11, 5.46, 3.834], [2.632, 5.207, 2.058], [7.121, 8.253, 5.233], [5.055, 8.642, 8.594], [1.146, 2.692, 8.016], [7.949, 6.94, 2.678], [0.769, 5.29, 9.02], [6.541, 7.735, 0.597], [5.9, 0.651, 2.148], [4.127, 7.05, 10.682], [4.471, 7.765, 6.204], [9.08, 10.906, 5.637], [2.7, 7.817, 1.527], [1.179, 7.286, 10.853]], "Pb": [[0.081, 9.363, 7.954], [8.888, 6.949, 5.069], [10.882, 1.849, 9.867], [3.729, 4.708, 11.289], [8.126, 1.475, 0.782], [10.213, 3.611, 4.807]], "Ta": [[3.398, 7.66, 7.839], [5.048, 2.306, 2.666], [8.535, 0.299, 7.247], [3.598, 11.337, 4.26], [2.482, 1.189, 8.416], [2.515, 1.411, 0.731], [2.718, 8.467, 11.136], [1.42, 9.058, 2.381], [7.168, 3.747, 7.054], [10.562, 5.745, 8.06], [7.786, 8.663, 1.894], [0.859, 4.503, 1.974], [3.751, 3.054, 5.551], [8.962, 9.818, 10.39], [1.04, 1.399, 3.616], [5.931, 7.654, 10.308], [5.396, 8.552, 4.798], [4.357, 5.746, 3.074], [9.867, 10.998, 3.839], [8.278, 4.724, 10.086], [1.349, 6.444, 5.077], [5.573, 10.539, 9.147], [7.349, 5.066, 2.37], [2.199, 4.277, 8.239], [5.553, 10.647, 0.912], [10.834, 7.25, 0.004]]}}, "run_times": ["melt and quench on the learned potential PET-MAD-S 1.6 (with VASP's single points, to correct its pressure), 6 runs (96 to 103 atoms): 8,019 to 9,516 s each on 4 vCPUs (AMD EPYC).", "r²SCAN+rVV10 relaxation in VASP, 6 runs (96 to 103 atoms): 730 to 2,303 s each on 16 vCPUs (AMD EPYC, Intel Xeon).", "r²SCAN response to a field in VASP, 4 runs (103 atoms): 1,841 to 3,340 s each on 16 vCPUs (AMD EPYC).", "r²SCAN+rVV10 force constants in VASP, 4 runs (103 atoms): 529 to 945 s each on 16 vCPUs (AMD EPYC, Intel Xeon).", "r²SCAN+rVV10 elastic constants in VASP, 6 runs (96 to 103 atoms): 792 to 1,436 s each on 16 vCPUs (AMD EPYC, Intel Xeon).", "HSE06 levels in VASP, 4 runs (103 atoms): 267 to 372 s each on 16 vCPUs (AMD EPYC, Intel Xeon).", "r²SCAN optical spectrum in VASP, 4 runs (103 atoms): 509 to 988 s each on 16 vCPUs (AMD EPYC, Intel Xeon).", "r²SCAN response to a field in VASP (again, by damped steps, as the Born charges had missed their sum rule), 3 runs (103 atoms): 4,664 to 5,700 s each on 16 vCPUs (AMD EPYC)."]}